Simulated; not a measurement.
{"formula": "SmScGe", "space_group": "I4/mmm", "property": "magnetic ground state among collinear orders", "method": {"name": "r²SCAN", "program": "our DFT code", "known_error": "On metals with no moment on V to Ni or in an f shell in our tests, it told rightly whether a magnet has a net moment or is an antiferromagnet in 4 of 7, gave moments to 7 of 18 that have no magnetic order, and made weak magnets' moments several times too large. Its competing phases and elements may have used one too. Put on one zero, their energies agreed within 0.13 meV per atom in nine of ten, but about one magnetic run in fifty ended in another state."}, "notes": ["The moments are spins alone, and a site's is that within a sphere whose radius is about 0.4 of its atom's shortest bond.", "The polarisation is averaged over about 0.1 eV.", "Sm is calculated as trivalent, with its 4f electrons held in the core, so their moment and levels are left out. Its PAW file is pslibrary's, regenerated with an added f projector that was set by agreement with VASP.", "r²SCAN can give a metal moments that are too large, or that the real one lacks, and can choose the wrong order."], "caution": "Some of these results are doubtful; see the notes after them.", "structure": {"cell": {"a": 4.281, "c": 15.799}, "sites": [["Sm", "4e", 0, 0, 0.1776], ["Sc", "4c", 0, 0.5, 0], ["Ge", "4e", 0, 0, 0.3759]], "relaxed_in": "r²SCAN", "starting_structure": "a calculated one from the Open Quantum Materials Database"}, "values": {"magnetic_order_without_4f_moments": "ferromagnetic", "kind_of_order_is_decided_in_this_method": true, "net_moment_without_4f_moments_μB_per_formula_unit": 0.97, "magnetisation_without_4f_moments_T": 0.16, "site_moments_without_4f_moments_μB": {"Sm": 0.24, "Sc": 0.26, "Ge": -0.06}, "spin_polarisation_at_fermi_level_percent_without_4f_moments": 45, "list_of_orders": [{"order": "parallel spins", "energy_meV_per_magnetic_atom": 0}, {"order": "spins opposed in all of the Sm–Sm pairs at 5.61 Å (no moment on Sc)", "energy_meV_per_magnetic_atom": 15.1}, {"order": "another order (no moment on Sm)", "energy_meV_per_magnetic_atom": 40}, {"order": "no moments", "energy_meV_per_magnetic_atom": 42}]}, "ground_state": {"method": "r²SCAN", "program": "our DFT code", "energy_above_hull_meV_per_atom": 0}, "notes_on_the_results": {"notes": ["By their coarse meshes of k-points, the list's energies can be several meV off.", "This is the lowest state found from 11 collinear starts. The list's distances and energies, per Sm or Sc atom, are from rougher runs with fewer k-points, on the structure relaxed from parallel spins. With the two compared states relaxed and with the full k-points, the best other state lies 15.5 meV per Sm or Sc atom higher."]}}